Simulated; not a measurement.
{"formula": "VNi2Pd", "space_group": "I4/mmm", "property": "orbital make-up of the electronic states", "method": {"name": "r²SCAN, with Löwdin's projections of the states", "program": "our DFT code", "known_error": "In our tests on 61 crystals, our DFT code and VASP agreed within 0.05 eV on a centre and 1 point on a share nine times in ten, but another choice of orbitals often changes a share by 10 to 60% of itself, and typically moves a centre by 0.1 eV, or by 0.3 for an early metal's d and 0.7 for a metal's p."}, "notes": ["Our DFT code projects the states on free atoms' orbitals, made orthogonal by Löwdin's method, and our own script averages over energy, so counts and shares are approximate.", "A shell's centre is the mean energy of the middle 80% of its filled states, over all its element's atoms, and its marks are the means around their 10% and 90% points. Its count includes its share of the bonds, so a formally empty shell has one too.", "Energies are from the Fermi level, and states are counted down to −12 eV, or −17 for V 3d. A shell may have gaps between its marks, so its centre is a mean and needn't be a level. Weight in a distant band can pull a mark far out, and the centre too.", "Densities of states are of both spins, and are converged to about 5%, except beside narrow peaks and in dips. Those at the Fermi level are averaged over about 0.1 eV, so beside a steep edge they take in its tail.", "The rest of the states lies in shells that aren't named, such as most elements' outer s, or in no orbital, as between the atoms. Most metals' empty p shells aren't projected on, so their neighbours' counts and shares take in part of that weight.", "The remaining notes are on the crystal's structure and ground state.", "r²SCAN can give a metal moments that are too large, or that the real one lacks, and can choose the wrong order."], "values": {"filled_shells": {"V 3d": {"electrons_per_atom": 3.9, "centre_eV": -2.31, "lower_mark_eV": -5.0, "upper_mark_eV": -0.4}, "Ni 3d": {"electrons_per_atom": 8.8, "centre_eV": -1.91, "lower_mark_eV": -3.9, "upper_mark_eV": -0.7}, "Pd 4d": {"electrons_per_atom": 9.2, "centre_eV": -4.06, "lower_mark_eV": -5.4, "upper_mark_eV": -1.3}}, "states_at_the_fermi_level_per_eV_per_atom": 0.68, "mean_states_per_eV_per_atom_in_ranges_from_the_fermi_level": {"−1.5 to 0 eV": 1.57, "−0.3 to 0 eV": 0.82, "0 to 0.3 eV": 0.61, "0 to 1.5 eV": 1.1}, "shares_at_the_fermi_level_percent": {"V 3d": 47, "Ni 3d": 34, "Pd 4d": 9, "the rest": 10}, "states_at_the_fermi_level_per_eV_per_atom_of_its_element": {"V 3d": 1.26, "Ni 3d": 0.46, "Pd 4d": 0.25}}, "structure": {"cell": {"a": 3.641, "c": 7.302}, "sites": [["V", "2a", 0, 0, 0], ["Ni", "4d", 0, 0.5, 0.25], ["Pd", "2b", 0, 0, 0.5]], "relaxed_in": "r²SCAN", "starting_structure": "a calculated one from the Alexandria database"}, "ground_state": {"method": "r²SCAN", "program": "our DFT code", "energy_above_hull_meV_per_atom": 69, "magnetic_order": "antiferromagnetic"}, "notes_on_the_results": {"notes": ["Within 1.5 eV of the Fermi level the density of states, per eV and atom and averaged over about 0.1 eV, is highest (2.40) at −1.40 eV. It stays above half of that from −2.83 to −0.43 eV, which reaches beyond those 1.5 eV. Within 1.5 eV of the Fermi level it is lowest (0.57) at +0.30 eV."]}, "run_times": {"this_property": ["Our DFT code, r²SCAN single point with density of states (8 atoms, 567 k-points, 3,328-point k-mesh for the density of states, spin-polarised): 36 s on 16 vCPUs (AMD EPYC)."]}}